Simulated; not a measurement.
{"step": "CH2CHCHCH* → CH2CHCHC* + H*", "face": "Rh(111)", "about": "Part of a network of reactions for the thermal atomic layer deposition of Rh on itself. The slab was cut from the crystal at rev-vdW-DF2's lattice (a = 3.811 Å), and is 6.6 Å thick, with its lowest 50% of atoms held. In rev-vdW-DF2's tests of this slab with Cl, CO and an adatom, a finer k-mesh than the energies' moved an energy of adsorption by up to 0.01 eV (0.6%), a wider cell (where the site was the same) by 0.04 eV (2.1%), and more held layers by 0.06 eV (3.0%), where the percentages are of those energies' mean size. The clean slab has no moment in rev-vdW-DF2, but r²SCAN+rVV10 has a magnetic state that is 3 meV an atom lower, which isn't used.", "method": "Plane-wave PAW DFT in our DFT code. rev-vdW-DF2 made the structures and vibrations, from starts that learned potentials proposed, and r²SCAN+rVV10, optB88-vdW and RPBE are single points on those structures. optB88-vdW is close kin to rev-vdW-DF2, so their agreement shows little, and RPBE has no dispersion, so it binds large fragments too weakly. A star marks what is adsorbed. Each fragment is alone in its cell on a clean face, where a film that grows is crowded and rough. Energies are electronic, with no zero-point energy unless they say so. The slab is Rh64, with its lowest 32 atoms held, in a cell of 1.01 nm² by 22.5 Å, with a dipole correction. Its k-mesh is 2×2 shifted for structures and 3×3 shifted for energies, which are extrapolated from a Gaussian smearing of 0.2 eV. Each energy had a search for lower electronic states. rev-vdW-DF2's also tested for a magnet, and the other methods have spin only where it found one. Wavenumbers are with the slab held still, so by the reduced mass the stretch of a bond to one of its atoms is too low, by up to about half where that atom is much the lighter. Reactants and products are each at their lowest found, and apart, from runs that aren't among those timed here. Atoms count as bonded within 1.22 times the sum of their covalent radii plus 0.1 Å, and hollows of different stacking aren't told apart.", "search": "The learned potential PET-MAD began 18 scans and 40 guesses with the bonds half made, and refined the lowest, which it also tried at 24 other places. Another learned potential climbed from 32 copies of the lowest tops. DFT tried 3 of the lowest paths, and a lower one may exist. Moves between sites and conformers are taken to be faster than the step. One calculator jumped between all these structures, which is the likely cause of any warning on its trajectory's energy.", "known_errors": ["Against 15 barriers of small molecules on Ru, Rh, Ir and NiAl, derived from measurements (three are those of functionals that match molecular beams, one of them RPBE), the mean absolute error was 0.41 eV (46% of the mean size) in rev-vdW-DF2, 0.50 (55%) in r²SCAN+rVV10, 0.35 (39%) in optB88-vdW and 0.16 (18%) in RPBE. On average rev-vdW-DF2 put the 7 from the gas 0.56 eV (77%) too low, the 5 splittings on the surface 0.29 eV (31%) too low and the 3 recombinations 0.28 eV (22%) too high. In rev-vdW-DF2, 29 differences between them of over 0.2 eV (0.87 on average) were 58% off, and 86% had the right sign. So rev-vdW-DF2 missed our pass mark (0.2 eV and 25%, with differences under 50% off and 85% right in sign). RPBE met it. Trends between faces are barely tested. No measured case had a halogen, a precursor or a large ligand, or was on Mo or a silicide.", "A random 162 steps were searched again on PET-MAD alone, about three times as hard and from another seed. In rev-vdW-DF2 its top was over 0.1 eV lower (about 14% of a typical barrier) in 24, and that much higher in 11. Only 10 of the lower ones were converged saddles that lead to the products, and those were at most 0.5 eV lower.", "As a test of the program alone, VASP made r²SCAN+rVV10 single points on the same structures for 1099 steps of smaller fragments without spin. Its barriers differed from our DFT code's by a mean 0.004 eV (0.6% of their mean size), and by at most 0.03."], "outcome": "The top is a saddle that was converged on DFT's forces, with a negative curvature along its mode. DFT relaxations from its two sides gave the structures before and after it. Those could stop at 0.05 eV/Å, so either may be a shelf and no true minimum.", "top_above_the_reactants_eV": {"rev-vdW-DF2": 0.39, "r²SCAN+rVV10": 0.33, "optB88-vdW": 0.47, "RPBE": 0.43, "range": "0.14 eV, 35% of their mean size (0.14 eV without RPBE)"}, "reaction_energy_eV": {"rev-vdW-DF2": -0.17, "r²SCAN+rVV10": -0.27, "optB88-vdW": -0.09, "RPBE": -0.13, "range": "0.18 eV, 109% of their mean size (0.18 eV without RPBE)", "signs": "agree"}, "rates": {"about": "By transition-state theory, at kT/h over the highest in free energy of the top and the two sides, with no tunnelling, diffusion or count of equivalent paths. Where two fragments meet, a constant is per site, and is to be multiplied by both coverages. The adsorbate's atoms vibrate harmonically on a rigid slab, with imaginary modes and those under 50 cm⁻¹ raised to that, which understates the entropy of what is loosely bound.", "°C": [200, 300, 400], "forward": {"rev-vdW-DF2_zero_point_change_to_the_top_eV": -0.12, "rev-vdW-DF2_prefactor_over_the_top_at_300_°C_per_s": "9.8e+12", "log10_rate_constant_per_s": {"rev-vdW-DF2": [10.1, 10.7, 11.1], "r²SCAN+rVV10": [10.7, 11.2, 11.5], "optB88-vdW": [9.2, 9.9, 10.4], "RPBE": [9.6, 10.3, 10.7], "range": [1.5, 1.3, 1.1], "range_without_RPBE": [1.5, 1.3, 1.1]}}, "backward": {"rev-vdW-DF2_zero_point_change_to_the_top_eV": -0.01, "rev-vdW-DF2_prefactor_over_the_top_at_300_°C_per_s": "1.1e+13", "log10_rate_constant_per_s": {"rev-vdW-DF2": [7.2, 8.3, 9.0], "r²SCAN+rVV10": [6.7, 7.9, 8.7], "optB88-vdW": [7.2, 8.2, 9.0], "RPBE": [7.2, 8.2, 9.0], "range": [0.5, 0.4, 0.3], "range_without_RPBE": [0.5, 0.4, 0.3]}}}, "in_rev-vdW-DF2": {"apart": {"CH2CHCHCH*": "C to 2 Rh; C to 1 Rh (×3)", "CH2CHCHC*": "C to 3 Rh; C to 1 Rh (×3)", "H*": "H to 3 Rh"}, "along_the_path": {"before": {"eV_against_the_top_on_the_structures_mesh": -0.28, "parting_C1–H2_Å": 1.13, "bonded": "C to 3 Rh; C to 1 Rh (×3)"}, "top": {"eV_against_the_top_on_the_structures_mesh": 0.0, "parting_C1–H2_Å": 1.56, "bonded": "C to 3 Rh; H to 1 Rh; C to 1 Rh (×3)"}, "after": {"eV_against_the_top_on_the_structures_mesh": -0.58, "parting_C1–H2_Å": 3.25, "bonded": "C to 3 Rh; H to 3 Rh; C to 1 Rh (×3)"}}, "at_the_top": {"bonds_to_the_slab_Å": {"C1–Rh(s)": [1.96, 2.01, 2.07], "H2–Rh(s)": [1.63], "C3–Rh(s)": [2.17], "C5–Rh(s)": [2.26], "C7–Rh(s)": [2.15]}, "own_bonds_Å": {"C1–C3": 1.43, "C3–H4": 1.1, "C3–C5": 1.47, "C5–H6": 1.1, "C5–C7": 1.42, "C7–H8": 1.09, "C7–H9": 1.09}, "bader_charge_e": -0.3, "bader_charges_e": {"C1": -0.32, "H2": 0.01, "C3": -0.05, "H4": 0.06, "C5": -0.06, "H6": 0.05, "C7": -0.09, "H8": 0.05, "H9": 0.05}, "work_function_eV": {"clean": 5.43, "with_it": 4.71}, "d_band_centre_of_the_bonded_atoms_when_clean_eV": -1.77, "largest_move_of_a_slab_atom_Å": 0.23, "wavenumbers_cm-1": "772i 113 177 249 319 387 408 452 471 534 649 729 795 864 913 932 1042 1153 1208 1330 1362 1435 1840 2994 3023 3033 3087", "structure_Å": "C1 0.00 0.00 1.30; H2 1.28 -0.75 1.79; C3 -1.12 -0.34 2.11; H4 -1.09 -1.22 2.77; C5 -2.28 0.55 2.26; H6 -3.17 0.06 2.65; C7 -2.25 1.97 2.28; H8 -1.30 2.49 2.39; H9 -3.11 2.49 2.72; Rh(s) -1.35 -0.93 0.03; Rh(s) 1.41 -0.90 0.17; Rh(s) 0.07 1.51 0.04; Rh(s) -2.68 1.47 0.23"}}, "run_times": ["a search for a fragment's poses with the learned potential PET-MAD (73 atoms): 430 s on 16 vCPUs (AMD EPYC).", "a search for a step's saddles with the learned potential PET-MAD (73 atoms): 360 s on 16 vCPUs (AMD EPYC).", "rev-vdW-DF2 search for a saddle and its ends in our DFT code, with the learned potential PET-MAD choosing the steps (73 atoms): 627 s on 16 vCPUs (AMD EPYC).", "rev-vdW-DF2 relaxation of a slab in our DFT code (64 atoms): 27 s on 16 vCPUs (AMD EPYC).", "rev-vdW-DF2 single point on a slab in our DFT code, with a search for lower electronic states, 3 runs (64 to 73 atoms): 21 to 291 s each on 16 vCPUs (AMD EPYC).", "r²SCAN+rVV10 single point on a slab in our DFT code, with a search for lower electronic states, 2 runs (64 to 73 atoms): 103 to 135 s each on 16 vCPUs (AMD EPYC).", "optB88-vdW single point on a slab in our DFT code, with a search for lower electronic states, 2 runs (64 to 73 atoms): 43 to 72 s each on 16 vCPUs (AMD EPYC).", "RPBE single point on a slab in our DFT code, with a search for lower electronic states, 2 runs (64 to 73 atoms): 26 to 45 s each on 16 vCPUs (AMD EPYC).", "searches for saddles and their ends with a learned potential, and not DFT (73 atoms): 16 s on one shared H100.", "rev-vdW-DF2 force constants of an adsorbate by finite differences in our DFT code, 2 runs (73 atoms): 494 to 511 s each on 16 vCPUs (Intel Xeon)."]}